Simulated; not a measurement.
{"material": "amorphous Si₆₅Al₁₈Ti₁₇ oxide", "family": "silicate glasses and oxynitrides", "design": {"base": "Si", "second": "Al", "second_percent": 18, "third": "Ti", "third_percent": 17, "fourth": null, "fourth_percent": 0, "nitrogen": 0}, "nominal_atomic_percent": {"Al": 6.19, "O": 65.64, "Si": 22.34, "Ti": 5.84}, "method": "One cell of this glass, which learned potentials quenched from the melt and DFT then relaxed. One cell's values scatter about the glass's. Springs kept the hot anions from pairing. So fast a quench leaves more disorder than a real glass has, and the composition may really crystallise or unmix. VASP then calculated the cells in r²SCAN+rVV10 at one k-point, without spin. A cell counts as relaxed if no force is over 0.15 eV/Å. A learned potential proposes how the ions follow a strain or a field, and directions in which it slides are pinned. That can leave one cell's modulus a fifth too high. The moduli are Voigt's averages, an upper bound. Neighbours are counted within 1.32 times the cation's usual distance to its three nearest anions, and their means are over the cations. The mean bond length averages each kind of bond's median. The formation energy is from the elements' crystals and molecules, whose runs had their own cutoff and k-meshes, with no correction. The electrons' responses are plain r²SCAN's. The spectrum is of independent electrons on a finer mesh, with the empty bands raised by HSE06's shift. Tauc's line is fitted where α is 30,000 to 200,000 per cm, and no gap is given where it ends well below the cells' lowest transitions. The index is at 633 nm, from ε∞ in a finite field, with that spectrum's dispersion.", "check_against_measurements": {"summary": "Against measurements on dense films and bulk glasses of oxides and oxynitrides, this method's mean error, and its root-mean-square error in a change, were: density 1% low and 5% (45 cases); Young's modulus 18% low and 21% (29 cases); index 1% high and 3% (34 cases); dielectric constant κ 3% low and 37% (76 cases); Tauc gap 13% low and 23% (31 cases, and 1 with no value). Over amorphous materials of all sorts, they were 1% high and 2% for 50 bond lengths, and 1% high and 13% for 53 coordination numbers. No formation energy or thermal conductivity was compared.", "properties": {"density": {"bar": "met", "least_change_taken_as_resolved": "12%"}, "Young's modulus": {"bar": "missed, with an error in a change of 21% (23% among films), against a bar of 11% and 64% for predicting no change", "least_change_taken_as_resolved": "26%"}, "refractive index": {"bar": "missed, with an error in a change of 4.1% among films, against a bar of 3.5% and 19% for predicting no change", "least_change_taken_as_resolved": "7%"}, "dielectric constant κ": {"bar": "missed, with an error in a change of 37% (45% among films), against a bar of 15% and 90% for predicting no change", "least_change_taken_as_resolved": "45%"}, "Tauc gap": {"bar": "missed, with an error in a change of 23%, against a bar of 9% and 39% for predicting no change", "least_change_taken_as_resolved": "26%"}, "mean bond length": {"bar": "missed, with an error in a change of 2.7% among films, against a bar of 2% and 22% for predicting no change", "least_change_taken_as_resolved": "4%"}, "mean coordination number": {"bar": "missed, with an error in a change of 13% (15% among films), against a bar of 10% and 69% for predicting no change", "least_change_taken_as_resolved": "17%"}}}, "atoms_in_the_cell": {"Al": 6, "O": 65, "Si": 22, "Ti": 6}, "density_g_per_cm3": 2.545, "youngs_modulus_gpa": 76.833, "mean_coordination": 4.088, "mean_bond_length_angstrom": 1.68, "formation_energy_ev_per_atom": -3.053, "bulk_modulus_gpa": 51.457, "shear_modulus_gpa": 30.705, "failures": [], "structure_from_the_learned_potential": {"cubic_cell_side_angstrom": 11.122, "positions_angstrom": {"Al": [[10.389, 8.932, 10.062], [8.396, 5.703, 5.416], [5.216, 6.429, 10.737], [5.637, 3.059, 10.999], [2.751, 7.912, 9.46], [7.173, 4.942, 1.02]], "O": [[1.464, 9.303, 3.725], [2.41, 6.445, 2.866], [8.79, 1.277, 9.156], [0.245, 10.156, 6.76], [6.724, 5.953, 2.369], [6.231, 7.904, 4.197], [7.516, 3.27, 7.759], [7.962, 10.237, 10.553], [6.35, 2.082, 9.8], [2.23, 1.98, 2.427], [0.426, 2.566, 4.553], [4.88, 7.249, 6.719], [9.364, 1.462, 5.902], [3.825, 4.24, 2.41], [4.945, 3.557, 7.175], [8.645, 9.61, 6.349], [7.013, 8.191, 8.061], [4.398, 0.782, 6.499], [1.264, 4.757, 5.682], [2.302, 6.248, 9.613], [10.381, 8.659, 2.648], [10.43, 6.159, 1.89], [6.983, 3.123, 1.217], [6.324, 5.604, 8.174], [3.917, 8.85, 5.033], [8.962, 1.323, 0.637], [10.426, 10.631, 10.367], [6.651, 7.412, 10.921], [0.062, 6.776, 4.349], [7.107, 0.81, 2.384], [1.867, 4.946, 0.826], [1.98, 2.513, 6.775], [8.659, 5.24, 0.281], [3.309, 1.66, 8.984], [4.671, 7.296, 9.249], [1.83, 3.674, 9.723], [11.027, 5.499, 10.418], [3.049, 3.123, 4.578], [6.828, 0.733, 7.586], [8.939, 2.607, 2.977], [6.018, 9.917, 6.009], [9.707, 7.719, 11.057], [0.404, 6.971, 6.914], [0.619, 10.99, 1.913], [5.459, 9.834, 0.621], [4.044, 6.421, 0.845], [3.953, 2.762, 0.089], [3.161, 8.95, 10.765], [6.494, 1.154, 4.958], [2.665, 8.453, 7.627], [9.527, 4.421, 5.156], [6.888, 4.901, 5.741], [1.632, 1.43, 11.076], [7.623, 8.543, 2.109], [8.714, 6.947, 6.544], [8.657, 6.843, 3.831], [5.38, 10.413, 3.531], [3.77, 8.679, 2.25], [9.743, 8.559, 8.384], [5.885, 4.81, 10.907], [10.364, 10.752, 4.154], [4.806, 1.888, 3.046], [0.924, 8.596, 9.422], [3.21, 10.988, 1.334], [2.46, 7.032, 5.411]], "Si": [[7.383, 1.88, 8.604], [0.966, 6.294, 5.582], [6.406, 4.309, 7.159], [5.793, 7.116, 8.067], [2.675, 2.403, 10.292], [1.887, 0.771, 1.402], [5.96, 0.401, 6.306], [1.645, 3.22, 5.371], [8.478, 8.304, 7.329], [3.083, 5.503, 1.708], [9.945, 6.16, 0.302], [3.474, 2.8, 3.049], [9.057, 0.333, 10.464], [5.493, 9.265, 4.644], [0.132, 9.971, 3.069], [7.218, 7.307, 3.035], [8.056, 1.981, 1.785], [10.199, 7.125, 3.129], [5.926, 0.823, 3.467], [3.481, 7.907, 6.35], [1.476, 5.121, 10.379], [3.889, 9.606, 0.878]], "Ti": [[3.68, 2.22, 7.34], [9.745, 2.756, 4.628], [7.046, 9.009, 0.419], [0.506, 8.615, 7.658], [9.893, 10.859, 5.893], [2.746, 8.077, 3.52]]}}, "structure_relaxed_by_dft": {"cubic_cell_side_angstrom": 11.119, "positions_angstrom": {"Al": [[10.382, 8.923, 10.056], [8.391, 5.702, 5.414], [5.213, 6.435, 10.742], [5.64, 3.058, 11.004], [2.752, 7.91, 9.455], [7.17, 4.937, 1.016]], "O": [[1.458, 9.3, 3.712], [2.389, 6.44, 2.868], [8.795, 1.279, 9.143], [0.247, 10.181, 6.759], [6.731, 5.952, 2.362], [6.23, 7.897, 4.199], [7.514, 3.272, 7.756], [7.956, 10.245, 10.539], [6.362, 2.085, 9.81], [2.224, 1.984, 2.426], [0.418, 2.555, 4.564], [4.887, 7.233, 6.719], [9.352, 1.473, 5.925], [3.82, 4.24, 2.419], [4.942, 3.556, 7.183], [8.64, 9.627, 6.352], [7.019, 8.193, 8.065], [4.388, 0.783, 6.476], [1.26, 4.76, 5.688], [2.305, 6.246, 9.602], [10.369, 8.652, 2.634], [10.43, 6.141, 1.884], [6.985, 3.124, 1.22], [6.329, 5.601, 8.184], [3.916, 8.846, 5.037], [8.961, 1.325, 0.629], [10.428, 10.623, 10.362], [6.647, 7.418, 10.925], [0.065, 6.773, 4.341], [7.106, 0.805, 2.378], [1.875, 4.936, 0.815], [1.963, 2.511, 6.793], [8.654, 5.223, 0.27], [3.339, 1.64, 8.981], [4.67, 7.297, 9.253], [1.859, 3.668, 9.705], [11.027, 5.472, 10.406], [3.041, 3.117, 4.59], [6.815, 0.738, 7.59], [8.941, 2.603, 2.975], [6.019, 9.91, 6.015], [9.717, 7.701, 11.049], [0.402, 7.001, 6.904], [0.598, 10.998, 1.909], [5.451, 9.851, 0.618], [4.049, 6.419, 0.859], [3.957, 2.751, 0.097], [3.153, 8.936, 10.774], [6.503, 1.154, 4.954], [2.673, 8.455, 7.625], [9.522, 4.419, 5.153], [6.877, 4.909, 5.739], [1.632, 1.43, 11.065], [7.607, 8.557, 2.107], [8.714, 6.96, 6.524], [8.657, 6.838, 3.823], [5.378, 10.408, 3.531], [3.785, 8.663, 2.256], [9.747, 8.564, 8.381], [5.876, 4.811, 10.909], [10.338, 10.747, 4.147], [4.8, 1.882, 3.046], [0.925, 8.59, 9.423], [3.193, 10.977, 1.343], [2.467, 7.023, 5.411]], "Si": [[7.385, 1.883, 8.601], [0.965, 6.299, 5.58], [6.401, 4.312, 7.161], [5.799, 7.115, 8.074], [2.691, 2.389, 10.278], [1.874, 0.776, 1.402], [5.956, 0.403, 6.303], [1.634, 3.218, 5.385], [8.482, 8.312, 7.326], [3.077, 5.501, 1.713], [9.946, 6.14, 0.293], [3.47, 2.798, 3.058], [9.061, 0.336, 10.451], [5.492, 9.261, 4.646], [0.119, 9.966, 3.061], [7.218, 7.311, 3.03], [8.058, 1.977, 1.783], [10.196, 7.115, 3.12], [5.924, 0.822, 3.464], [3.49, 7.895, 6.348], [1.485, 5.11, 10.364], [3.883, 9.599, 0.891]], "Ti": [[3.675, 2.215, 7.33], [9.734, 2.747, 4.637], [7.033, 9.024, 0.417], [0.525, 8.641, 7.654], [9.889, 10.869, 5.891], [2.742, 8.071, 3.524]]}}, "run_times": ["melt and quench on the learned potential PET-MAD-S 1.6, 3 runs (99 atoms): 3,464 to 3,537 s each on 4 vCPUs (Intel Xeon).", "r²SCAN+rVV10 relaxation in VASP, 6 runs (96 to 99 atoms): 254 to 1,454 s each on 16 vCPUs (AMD EPYC, Intel Xeon).", "r²SCAN response to a field in VASP, 4 runs (96 to 99 atoms): 727 to 1,681 s each on 16 vCPUs (AMD EPYC, Intel Xeon).", "r²SCAN response to a field in VASP (again, by damped steps, as the Born charges had missed their sum rule), 2 runs (99 atoms): 2,390 to 2,417 s each on 16 vCPUs (AMD EPYC).", "r²SCAN+rVV10 force constants in VASP, 4 runs (96 to 99 atoms): 540 to 867 s each on 16 vCPUs (AMD EPYC, Intel Xeon).", "r²SCAN+rVV10 elastic constants in VASP, 6 runs (96 to 99 atoms): 731 to 1,269 s each on 16 vCPUs (AMD EPYC, Intel Xeon).", "HSE06 levels in VASP, 4 runs (96 to 99 atoms): 133 to 171 s each on 16 vCPUs (AMD EPYC, Intel Xeon).", "r²SCAN optical spectrum in VASP, 4 runs (96 to 99 atoms): 249 to 746 s each on 16 vCPUs (AMD EPYC, Intel Xeon).", "melt and quench on the learned potential PET-MAD-S 1.6 (with VASP's single points, to correct its pressure), 3 runs (96 to 99 atoms): 3,889 to 7,212 s each on 4 vCPUs (AMD EPYC)."]}